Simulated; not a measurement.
{"formula": "Bi2Cu(SeO3)4", "space_group": "P2_1/c", "property": "refractive index and optical absorption", "method": {"name": "r²SCAN by independent particles, moved to HSE06's gap, without excitons, local fields, phonons or spin–orbit coupling", "program": "dft", "known_error": "We have no test on magnets, and in our tests on 54 other crystals with direct gaps over 1.2 eV, it missed the refractive index measured below the gap by 3% on average."}, "notes": ["The onsets share the error of HSE06's gap. In our tests on nine magnetic oxides of copper, HSE06's gap was always wider than the measured one, by 1.4 eV on average.", "Coordinates of k are in the reciprocal axes of the conventional cell.", "The remaining notes are on the crystal's structure and ground state.", "r²SCAN can choose the wrong magnetic order, or give one to a crystal that really has none."], "caution": "Some of these results are doubtful; see the notes after them.", "values": {"refractive_index_at_long_wavelengths": 1.93, "electronic_permittivity": 3.73, "refractive_index_at_589_nm": 1.97, "refractive_index_at_589_nm_by_polarisation": {"along b": 1.95, "at 13° from c": 1.97, "at 18° from a": 1.99}, "birefringence_at_long_wavelengths": 0.043, "birefringence_at_589_nm": 0.047, "abbe_number": 36, "onset_of_direct_absorption_at_1_per_μm_eV": 3.91, "onset_above_band_gap_eV": 0.05, "onset_of_direct_absorption_at_10_per_μm_eV": 5.76, "direct_absorption_at_589_nm_per_μm": 0, "efficiency_of_an_ideal_solar_cell_0.5_μm_thick_by_direct_absorption_percent": 0.0}, "structure": {"cell": {"a": 4.437, "b": 15.987, "c": 8.222, "beta": 95.18}, "sites": [["Bi", "4e", 0.4932, 0.2282, 0.9579], ["Cu", "2a", 0, 0, 0], ["Se", "4e", 0.0262, 0.6281, 0.8714], ["Se", "4e", 0.4494, 0.5707, 0.2569], ["O", "4e", 0.0509, 0.2194, 0.5239], ["O", "4e", 0.0724, 0.1496, 0.8265], ["O", "4e", 0.2084, 0.0245, 0.2143], ["O", "4e", 0.3291, 0.5714, 0.4476], ["O", "4e", 0.4064, 0.6499, 0.8856], ["O", "4e", 0.4583, 0.1764, 0.2389]], "relaxed_in": "r²SCAN", "starting_structure": "a calculated one from the Materials Project"}, "ground_state": {"method": "r²SCAN", "program": "dft", "energy_above_hull_meV_per_atom": 0, "magnetic_order": "antiferromagnetic", "kind_of_order_is_decided_in_this_method": false}, "notes_on_the_results": {"notes": ["Every transition is moved up by 2.07 eV, which makes the least direct gap 3.91 eV, as in HSE06. The band gap in HSE06 is 3.86 eV, and without phonons nothing is absorbed between the two.", "The transition across r²SCAN's least direct gap, at the zone-boundary point k = (0, 0.5, 0), is weak: its Kane energy 2|p|²/m is 0.05 eV, as a mean over polarisations. No transition at that point up to 3.0 eV higher has a mean Kane energy of 1 eV.", "Some polarisation reaches 1 per μm at 3.91 eV, but from 3.98 to 4.28 eV none does, and only at 4.29 eV do they all. The first polarisation lies along b and the last along b, 0° apart. In between, the strongest absorption falls back to 0.00 per μm, at 4.14 eV.", "Up to 11 eV, the mean ε₂, smoothed, has peaks of 0.51 at 4.7 eV, 0.87 at 6.0 eV and 5.7 at 7.8 eV.", "The shift exceeds the gap that it corrects, so the strength of the absorption near the edge is uncertain. Where that absorption is strong, the index is uncertain too, even at long wavelengths. In a magnet one shift for all transitions is crude, and those within an ion's own shell, which colour many such crystals, are missing. If p, d or f levels of Bi form a band edge, spin–orbit coupling mixes them, which can brighten a weak or forbidden transition, though not one that parity forbids, and can shrink the spread between polarisations.", "A weaker band lies below the main absorption, and the onset at 1 per μm may be either's.", "The remaining notes are on the crystal's structure and ground state.", "The magnetic order is undecided, since the lowest states are too close to rank with confidence.", "The gap depends on the order: in r²SCAN and on the same k-points, another state, with a net moment of 1.0 μB per formula unit, has a gap that is 0.12 eV narrower.", "Without a U, the gap in r²SCAN of a compound with moments on an open d shell can be several times too narrow."]}, "run_times": {"this_property": ["HSE06 single point with band energies (38 atoms, 18 k-points, bands at 7 k-points, spin-polarised): 2.5 min on 32 vCPUs (AMD EPYC).", "r²SCAN single point with independent-particle optics, 2 runs (38 atoms, 72 k-points, spin-polarised): 2.1 min (1 k-point for the optics, 55 empty bands) and 1.7 h (121 empty bands) on 16 vCPUs (AMD EPYC).", "Together these used 29 vCPU-hours."]}}